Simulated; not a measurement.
{"property": "binding energies and charge levels of a defect pair", "host": "zinc-blende CdTe", "formula": "CdTe", "space_group": "F-43m", "defect": "In on a site of Cd next to P on a site of Te", "symbol": "In_Cd–P_Te", "method": "The defects' values and the gaps are calculated by DFT, and not measured. The main ones are the hybrid HSE06's, with r²SCAN's beside them where those were obtained. The program is the DFT code (and for some runs version 0.2.0), a plane-wave PAW code, at 420 eV, with one mean-value k-point in each supercell. In every functional the cell is held at r²SCAN's lattice, and the host's sites and the distances between them are r²SCAN's. At each charge r²SCAN relaxed many starts in the small cell (sites, bonds made or broken, spins and random moves), and the best of those in the main cell. HSE06 then relaxed the best few at the charges that might be stable, with further starts where a carrier might settle on one atom. Charged cells have Kumagai and Oba's correction (Phys. Rev. B 89, 195205), by our own code, with the static permittivity. Band edges are the perfect crystal's in the same functional, a hybrid's from a coarse mesh plus r²SCAN's change to a fine one, and they aren't shifted to the measured gap. As a check of the size, r²SCAN's lowest structures were relaxed again in the large cell. There is no spin–orbit coupling, dispersion term or vibrational energy. Each run's spin is collinear and fixed. Open shells with no net spin were tried only on dangling bonds in a covalent crystal, or where some moments had turned over by themselves. Holes on separate anions were mostly tried only with parallel spins, so their net spin is undecided.", "known_error": "Against 60 measured levels of pairs, most of them in Si and none a deep one in an oxide, this method's HSE06 missed by 0.09 eV on average and by at most 0.42, so close levels or spins may be in the wrong order, and 14 of the 60 came out metastable or at or beyond a band's edge. Against 18 measured binding energies HSE06 missed by 0.21 eV on average and by at most 0.74, nearly always binding too strongly. Other functionals' values weren't checked against measurements. Levels in wide-gap oxides and nitrides are probably less sure, since they move with the share of exact exchange. The large cell moved about 95% of r²SCAN's levels and bindings by 0.09 eV or less, though it tends to move a layered host's further. Searching 61 defects again, with three times the random moves, found a lower state in HSE06 for 5 of them, by 0.2 to 0.5 eV, and at 7 of 183 stable charges.", "definitions": "The two parts are nearest neighbours of their kinds of site, and an interstitial lies beside its partner or on an atom beside it. A binding energy is the separate parts' energy less the pair's, so it's positive where they attract. At a fixed charge the parts share it in the cheapest way that their counted states allow, which may leave a hole (h⁺) or an electron (e⁻) to the crystal. At a given Fermi level each has its own stable charge, and electrons come and go at that level. A neutral defect is the lowest of its neutral state and its charged ones with their carriers given to the crystal, at the band's edge or self-trapped. Each charge has the lowest sites, shape and spin that were found for it, so a level may join states on unlike sites. Levels are thermodynamic. Stable charges, structures and unlabelled values are HSE06's. A level at or just beyond an edge is of a localised state, and may lie inside the real gap, above all where HSE06's is too narrow. Another functional's values are for the same charges, from its own valence band, and may lie outside its own gap. They're left out where no such state was obtained in it, or its lowest isn't counted. A state isn't counted if a carrier has over 30% of its weight spread on the far half of the atoms, so shallow, hydrogen-like levels are missing, and such a donor or acceptor shows as charged across the gap. Nor is one in which the host breaks down at an extreme charge, by joining its anions with more holes than the parts bring or by further atoms leaving their sites, though most that have a milder charge's shape do count, as do most pairs with v_O at +2. Such states weren't searched in full. A state's energy is its cell's less the perfect cell's, with its electrons exchanged at the valence band's top and no reservoir for its atoms. Its nearest atoms are in Å from its middle. An atom's moment is the spin in its share of the cell, which can be a neighbour's dangling bond's. A small v is a vacancy.", "notes_with_values_in_HSE06_unless_they_name_another_method": ["Some of these results are doubtful; see the notes after them."], "band_gap_eV": {"HSE06": 1.51, "r2SCAN": 1.17}, "binding_energies": {"at_fixed_charge": [{"reaction": "In_Cd(+1) + P_Te(-1) → In_Cd–P_Te(0)", "binding_eV": {"HSE06": 0.58, "r2SCAN": 0.55, "r2SCAN_in_the_large_cell": 0.56}}], "by_fermi_level_in_HSE06": [{"fermi_level": "the valence band's top", "reaction": "In_Cd(+1) + P_Te(+1) + 2 e⁻ → In_Cd–P_Te(0)", "binding_eV": {"HSE06": 0.31}}, {"fermi_level": "mid-gap", "reaction": "In_Cd(+1) + P_Te(-1) → In_Cd–P_Te(0)", "binding_eV": {"HSE06": 0.58}}, {"fermi_level": "the conduction band's bottom", "reaction": "In_Cd(+1) + P_Te(-1) → In_Cd–P_Te(0)", "binding_eV": {"HSE06": 0.58}}], "between_neutral_defects_in_HSE06": {"binding_eV": {"HSE06": 2.09}, "with_their_carriers_in_the_crystal": ["In_Cd(+1)", "P_Te(-1)"]}, "further_apart_in_r2SCAN": {"charge": 0, "about": "Some pairings beyond nearest neighbours, on the nearest pair's kinds of site, each relaxed once at its spin, with no search. A negative energy means that it's bound more strongly.", "pairings": [{"sites_apart_Å": 5.44, "energy_above_the_nearest_pair_eV": {"r2SCAN": 0.29}}]}}, "stable_charges_in_HSE06": [0], "charge_transition_levels": [], "parts_alone": {"In_Cd": {"stable_charges_in_HSE06": [1], "charge_transition_levels": []}, "P_Te": {"stable_charges_in_HSE06": [1, -1], "charge_transition_levels": [{"transition": "(+1/-1)", "above_valence_band_eV": {"HSE06": 0.13}, "below_conduction_band_in_HSE06_eV": 1.38}]}}, "states": [{"method": "HSE06", "charge": 2, "stable_for_fermi_levels_eV": null, "net_spin_μB": 0, "structure": "One Te lies between the sites, with 1 P at 2.55 Å and 3 Cd at 2.90 to 3.00 Å. One P lies between the sites, with 1 Te at 2.55 Å, 2 Cd at 2.58 to 2.64 Å and 1 In at 2.59 Å. One In lies 0.32 Å from a 4-fold site of Cd, with 1 P at 2.59 Å and 3 Te at 2.80 to 2.87 Å. A 4-fold site of Te is empty, 3.61 Å from the Te, 1.10 Å from the P and 2.73 Å from the In. A 4-fold site of Te is empty, 1.14 Å from the Te, 3.63 Å from the P and 5.13 Å from the In. The two empty sites are 4.64 Å apart.", "energy_eV": {"HSE06": 8886.023}, "of_which_Kumagai_Oba_correction_eV": 0.29}, {"method": "HSE06", "charge": 0, "stable_for_fermi_levels_eV": [0.0, 1.51], "net_spin_μB": 0, "structure": "One P lies on a 4-fold site of Te, with 1 In at 2.51 Å and 3 Cd at 2.55 Å. One In lies 0.30 Å from a 4-fold site of Cd, with 1 P at 2.51 Å and 3 Te at 2.87 Å. Those two atoms are 2.51 Å apart.", "energy_eV": {"HSE06": 8885.67}, "of_which_Kumagai_Oba_correction_eV": 0, "nearest_atoms": ["P -0.72 -0.73 0.73", "In 0.72 0.73 -0.73", "Cd -2.19 -2.19 -0.76", "Cd -2.20 0.76 2.19", "Cd 0.76 -2.20 2.19", "Te -0.72 2.48 -2.48", "Te 2.48 2.48 0.71", "Te 2.48 -0.72 -2.48"]}], "search": {"charges_tried": [-2, -1, 0, 1, 2, 3, 4], "r2SCAN_relaxations_in_the_small_cell": 332, "r2SCAN_relaxations_in_the_main_cell": 30, "HSE06_relaxations": 5}, "host_crystal": {"lattice": "relaxed in r²SCAN", "primitive_cell_Å": ["3.2787 -3.2787 0.0000", "-3.2787 0.0000 -3.2787", "3.2787 3.2787 0.0000"], "atoms_Å": ["Cd 0.0000 0.0000 0.0000", "Te 1.6394 -1.6394 -1.6393"], "static_permittivity_in_r2SCAN_xx_yy_zz": [10.7, 10.7, 10.7], "supercells": {"small": {"atoms": 64, "nearest_image_Å": 13.1}, "main": {"atoms": 216, "nearest_image_Å": 19.7, "matrix": [[-3, -6, -3], [-3, 0, 3], [-3, 0, -3]], "k_point": [0.23, -0.23, -0.25]}, "large": {"atoms": 304, "nearest_image_Å": 24.1}}}, "notes_on_the_results": {"notes_with_values_in_HSE06_unless_they_name_another_method": ["For In_Cd–P_Te(+1), 2 of 2 relaxations in HSE06 gave no result, so a lower state may be missing.", "P_Te(+1) has more of the host's atoms off their sites than at -1, so its further carriers may be held by the rearranged host as much as by the defect.", "For P_Te(0), 4 of 4 relaxations in HSE06 gave no result, so a lower state may be missing."]}, "run_times": ["search of many r²SCAN relaxations, four at a time, in the small cell, 11 runs (64 atoms): 2,397 to 6,169 s each on 16 vCPUs (AMD EPYC).", "r²SCAN relaxation, in the main cell, 32 runs: 7 to 40 s each on one H100.", "HSE06 band edges, in the primitive cell (2 atoms): 16 s on 32 vCPUs (AMD EPYC).", "r²SCAN band edges, in the primitive cell, 2 runs (2 atoms): 8 to 29 s each on 32 vCPUs (AMD EPYC).", "HSE06 relaxation, in the main cell, 4 runs: 29 to 36 s each on one H100.", "HSE06 relaxation, in the main cell, which ended unfinished, 2 runs: 226 to 243 s each on 16 vCPUs (AMD EPYC).", "HSE06 run in the DFT code that was repeated with more memory, which ended unfinished, 2 runs: 685 to 2,531 s each on 60 vCPUs (Intel Xeon).", "r²SCAN relaxation, in the large cell, 2 runs: 12 to 17 s each on one H100."]}